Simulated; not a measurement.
{"formula": "CuMg30NiO32", "space_group": "P4/mmm", "property": "Bader charges", "method": {"name": "r²SCAN+U (U = 3 eV on Cu and 2.4 eV on Ni), with Bader's analysis of the density", "program": "our DFT code", "known_error": "In our tests on over 100 crystals, our DFT code's and VASP's mean charges of an element differed by 0.01 e in the median, and by about 0.3 e at most, in perchlorates, where our DFT code's match a calculation with all the electrons."}, "notes": ["Sites are numbered by element in the order of the structure's list, and are given only where an element's atoms differ by 0.05 e or more.", "A Bader charge is not an oxidation state: in a salt it's usually smaller, and in an alloy it also counts how the atoms share the space.", "Our own script averages the atoms' charges, and gives any maximum of the density on a bond between two like atoms of a non-metal or metalloid to those atoms.", "The remaining notes are on the crystal's structure and ground state.", "In our tests on ten oxides and oxychlorides of divalent Cu, the gap in r²SCAN with a U missed measured ones by 0.4 eV on average, and was from 1.0 too narrow to 0.4 too wide.", "r²SCAN+U can choose the wrong magnetic order, or give one to a crystal that really has none.", "Where Cu is beyond divalent, the gap and the moments can be false: r²SCAN with a U gave both to LaCuO₃, whose films are paramagnetic metals (Wang et al., arXiv:2504.07369, 2025)."], "caution": "The crystal's structure or ground state is in some doubt; see the notes after the results.", "values": {"mean_charges_e": {"Cu": 1.18, "Mg": 1.74, "Ni": 1.25, "O": -1.71}, "charges_of_unlike_sites_e": {"O1": -1.62, "O2": -1.67, "O3": -1.74, "O4": -1.67, "O5": -1.74, "O6": -1.66, "O7": -1.74, "O8": -1.74}, "mean_basin_volumes_Å3": {"Cu": 8.7, "Mg": 4.4, "Ni": 8.7, "O": 13.9}}, "structure": {"cell": {"a": 8.425, "c": 8.376}, "sites": [["Cu", "1a", 0, 0, 0], ["Mg", "1b", 0, 0, 0.5], ["Mg", "1d", 0.5, 0.5, 0.5], ["Mg", "2e", 0, 0.5, 0.5], ["Mg", "2f", 0, 0.5, 0], ["Mg", "4j", 0.2501, 0.2501, 0], ["Mg", "4k", 0.2499, 0.2499, 0.5], ["Mg", "8s", 0.2509, 0, 0.2481], ["Mg", "8t", 0.2506, 0.5, 0.2493], ["Ni", "1c", 0.5, 0.5, 0], ["O", "2g", 0, 0, 0.2428], ["O", "2h", 0.5, 0.5, 0.2517], ["O", "4i", 0, 0.5, 0.2511], ["O", "4l", 0.257, 0, 0], ["O", "4m", 0.2479, 0, 0.5], ["O", "4n", 0.2495, 0.5, 0], ["O", "4o", 0.2499, 0.5, 0.5], ["O", "8r", 0.2498, 0.2498, 0.2498]], "relaxed_in": "r²SCAN+U (U = 3 eV on Cu and 2.4 eV on Ni)", "starting_structure": "a calculated one from the Materials Project"}, "ground_state": {"method": "r²SCAN+U", "program": "our DFT code", "energy_above_hull_meV_per_atom": 7, "magnetic_order": "ferrimagnetic", "kind_of_order_is_decided_in_this_method": false}, "notes_on_the_results": {"notes": ["The remaining notes are on the crystal's structure and ground state.", "The magnetic order is undecided, since the lowest states are too close to rank with confidence."]}, "run_times": {"this_property": ["Our DFT code, r²SCAN+U single point with Bader charges (64 atoms, 150 k-points, spin-polarised): 2.1 min on 16 vCPUs (Intel Xeon)."]}}